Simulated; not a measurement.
{"formula": "LaCeCu2O2Se2", "space_group": "P4mm", "property": "electric field gradients and quadrupole couplings", "method": {"name": "r²SCAN", "program": "dft", "known_error": "In our tests on 74 crystals, none a known magnet or with a U, 83 quadrupole couplings lay typically 10% from the measured ones, but small ones can be far off, and in four salts with nearly degenerate d orbitals Fe's Mössbauer splittings were mostly 1.6 to 3 times too large."}, "notes": ["The gradients are for atoms at rest. Vzz is the tensor's principal value of largest size. A coupling is the size of eQVzz/h, for the isotope's tabulated quadrupole moment Q (Stone, IAEA, INDC(NDS)-0833, 2021). A site's number counts its element's sites in the structure's order.", "Spin–orbit coupling is left out, which can move the gradients at and beside Ce. In our tests it moved some heavy elements' by next to nothing, and Bi's in Bi₂Se₃ by over half.", "The remaining notes are on the crystal's structure and ground state.", "r²SCAN leaves the 4f electron of trivalent Ce at the Fermi level, which can make an insulator a metal. A partly filled 4f shell has several states in r²SCAN, and a calculation can end in one that is up to 0.1 eV per atom above the lowest. r²SCAN binds monovalent Cu in oxides too weakly against divalent Cu and the metal, by about 0.1 eV for each Cu atom in our test against measurement. So it makes Cu₂O unstable against CuO and Cu, though the real one is stable.", "Beside the open 4f shell of trivalent Ce, Eu or Yb, the gap in r²SCAN usually opens at the 4f levels, and was 4 to 8 times too narrow in our tests on five oxides.", "r²SCAN can choose the wrong magnetic order, or give one to a crystal that really has none."], "caution": "The crystal's structure or ground state is in some doubt; see the notes after the results.", "structure": {"cell": {"a": 4.037, "c": 8.797}, "sites": [["La", "1a", 0, 0, 0], ["Ce", "1b", 0.5, 0.5, 0.2796], ["Cu", "2c", 0.5, 0, 0.6383], ["O", "2c", 0.5, 0, 0.1425], ["Se", "1a", 0, 0, 0.471], ["Se", "1b", 0.5, 0.5, 0.808]], "relaxed_in": "r²SCAN", "starting_structure": "a calculated one from the Open Quantum Materials Database"}, "values": {"sites": {"La": {"Vzz_1e21_V_per_m2": 7.22, "asymmetry": 0.03, "isotope": "139La", "quadrupole_coupling_size_MHz": 36.0, "highest_NQR_line_MHz": 7.71}, "Ce": {"Vzz_1e21_V_per_m2": null}, "Cu": {"Vzz_1e21_V_per_m2": -0.31, "asymmetry": 0.2, "isotope": "63Cu", "quadrupole_coupling_size_MHz": 1.65, "highest_NQR_line_MHz": 0.828}, "O": {"Vzz_1e21_V_per_m2": 0.71, "asymmetry": 0.24, "isotope": "17O", "quadrupole_coupling_size_MHz": 0.44, "highest_NQR_line_MHz": 0.131}, "Se1": {"Vzz_1e21_V_per_m2": -0.85, "asymmetry": 0.51}, "Se2": {"Vzz_1e21_V_per_m2": 0.195, "asymmetry": 0.3}}}, "ground_state": {"method": "r²SCAN", "program": "dft", "energy_above_hull_meV_per_atom": 23, "magnetic_order": "ferromagnetic", "kind_of_order_is_decided_in_this_method": false}, "notes_on_the_results": {"notes": ["In 10²¹ V/m², Vzz comes out as +6.9 (asymmetry 0.36) at Ce. That isn't given as a value, since the f shell may be partly filled, and this calculation can't be relied on for which of its orbitals are filled.", "By Löwdin's projections, Cu's d orbitals hold 9.84 electrons, and dxy + dx²−y² − (dxz + dyz)/2 − dz² is 0.00, with z along the axis of Vzz. These counts move charge from anions to cations, so they compare only between sites with like neighbours, and to about 0.03 electron. A positive imbalance makes Vzz more positive, but uneven p orbitals, which aren't counted, often outweigh it.", "The gradients are those of the magnetic state, whose order, uneven filling of the orbitals or slight distortion can give a site a gradient or an asymmetry that the structure's symmetry forbids. Where it makes a site's atoms differ, the largest is given. Vzz runs from −0.31 to −0.25 at Cu, from +6.68 to +7.22 at La, from −0.65 to +0.71 at O and from −0.85 to +0.70 at Se1. An NQR line leaves out the hyperfine field of that order, which would split it.", "The remaining notes are on the crystal's structure and ground state.", "The magnetic order is undecided, since the lowest states are too close to rank with confidence.", "The gap depends on the order: in r²SCAN and on the same k-points, another state, with opposed spins and no net moment, has a gap that is 0.11 eV wider.", "A distortion to a lower symmetry shifts atoms by up to 0.01 Å, which is averaged out in the structure that is given."]}, "run_times": {"this_property": ["r²SCAN single point with electric field gradients (32 atoms, 72 k-points, spin-polarised): 16 min on 32 vCPUs (Intel Xeon).", "r²SCAN single point (32 atoms, 72 k-points, spin-polarised): 26 min on 32 vCPUs (Intel Xeon).", "Together these used 23 vCPU-hours."]}}